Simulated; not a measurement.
{"formula": "Ag2CuP4O12", "space_group": "C2/c", "property": "surface energy and band edges", "of": {"face": "(0 0 1)", "termination": "O, with O at 0.61 Å and P at 1.41 Å beneath it as cut"}, "method": {"name": "r²SCAN on a slab, with HSE06 for the band edges that are marked so", "program": "dft", "known_error": "Magnets with a gap are untested, and on ten faces of other crystals ionisation energies were on average 0.8 eV too low in r²SCAN and 0.4 eV off in HSE06, and up to 1.7 and 1.1 too low."}, "notes": ["The slab was started in the crystal's magnetic order, and no other was tried at the face.", "The moments are sizes, for each element's outermost atoms, however deep those lie. Each is within a sphere whose radius is about 0.4 of its atom's shortest bond, so a change in that bond at the face changes the value by that alone.", "The cut isn't flat, but goes round some atoms.", "The slab's atoms weren't shaken in DFT, so any distortion that orders the orbitals at the face may have been missed. In our tests with a U on six faces whose ions have a choice of orbitals, shaking lowered two surface energies, by 12 and 23%.", "The slab is bare and stoichiometric. A learned potential (PET-OMat) chose its cut and starting positions, from which r²SCAN relaxed it, with its middle held. A reconstruction may have been missed.", "The remaining notes are on the crystal's structure and ground state.", "r²SCAN can choose the wrong magnetic order, or give one to a crystal that really has none."], "caution": "The crystal's structure or ground state is in some doubt; see the notes after the results.", "structure": {"cell": {"a": 9.554, "b": 13.109, "c": 7.804, "beta": 95.32}, "sites": [["Ag", "8f", 0.1652, 0.1564, 0.1791], ["Cu", "4e", 0, 0.6389, 0.25], ["P", "8f", 0.1061, 0.1479, 0.6261], ["P", "8f", 0.1331, 0.4251, 0.1703], ["O", "4e", 0, 0.3757, 0.25], ["O", "4e", 0, 0.9025, 0.25], ["O", "8f", 0.0586, 0.1234, 0.4444], ["O", "8f", 0.1117, 0.4626, 0.6446], ["O", "8f", 0.1298, 0.2579, 0.677], ["O", "8f", 0.165, 0.36, 0.0232], ["O", "8f", 0.2465, 0.0855, 0.673]], "relaxed_in": "r²SCAN", "starting_structure": "a calculated one from the Materials Project", "slab": {"atoms": 114, "thickness_A": 23.3, "surface_cell": {"a": 8.11, "b": 8.11, "gamma": 107.8}}}, "values": {"surface_energy_J_per_m2": 0.41, "ionisation_energy_eV": 7.82, "electron_affinity_eV": 6.69, "ionisation_energy_hse06_eV": 8.81, "electron_affinity_hse06_eV": 5.41, "gap_at_face_eV": 1.13, "tensile_surface_stress_averaged_over_directions_N_per_m": 0.4, "outer_atoms_move_out_from_slab_middle_A": {"O": -0.11}, "moment_within_spheres_of_topmost_atoms_μB": {"Cu": 0.72}, "their_moment_within_spheres_in_the_crystal_μB": {"Cu": 0.74}}, "ground_state": {"method": "r²SCAN", "program": "dft", "energy_above_hull_meV_per_atom": 0, "magnetic_order": "ferromagnetic", "kind_of_order_is_decided_in_this_method": false}, "notes_on_the_results": {"notes": ["The cut breaks 9.6 Ag–O (2.30 to 2.43 Å) bonds per nm², besides 3.2 Cu–O (2.53 Å) contacts, for the two new faces together.", "Another cut of this face gives 0.33 J/m².", "The remaining notes are on the crystal's structure and ground state.", "The magnetic order is undecided, since the lowest states are too close to rank with confidence.", "Without a U, the gap in r²SCAN of a compound with moments on an open d shell can be several times too narrow."]}, "run_times": {"this_property": ["The learned potential PET-OMat, first guess at the structure, which DFT may not use (38 atoms): 20 s on 4 vCPUs (AMD EPYC).", "The learned potential PET-OMat, screening and relaxations of candidate slabs, 5 runs: from 9 s (at most 96 atoms) to 18 min (at most 200 atoms, 9 faces) on 16 vCPUs (AMD EPYC), summing to 38 min.", "r²SCAN relaxation in a fixed cell, 10 runs (spin-polarised, cell with vacuum): from 93 s (76 atoms, 4 k-points, 8 steps) to 11 min (152 atoms, 9 k-points, 9 steps) on 16 vCPUs (Intel Xeon), summing to 40 min.", "r²SCAN single point, 16 runs (spin-polarised): from 14 s (38 atoms, 36 k-points) to 12 min (114 atoms, 30 k-points, cell with vacuum) on 16 vCPUs (Intel Xeon), summing to 38 min.", "r²SCAN single point with band energies, 5 runs (spin-polarised): from 22 s (38 atoms, 3×3×3 k-mesh, bands at 1 k-point) to 8.1 min (152 atoms, 9 k-points, bands at 14 k-points, cell with vacuum) on 16 vCPUs (Intel Xeon), summing to 22 min.", "HSE06 single point with band energies (38 atoms, 3×3×3 k-mesh, bands at 1 k-point, spin-polarised): 40 s on 32 vCPUs (AMD EPYC).", "HSE06 single point, 3 runs (76 atoms, spin-polarised, cell with vacuum): from 3.2 min (4 k-points) to 11 min (6 k-points) on 16 vCPUs (Intel Xeon), summing to 18 min.", "Together these used 42 vCPU-hours.", "These runs were for 5 cuts of its faces together."]}}